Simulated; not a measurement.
{"formula": "Zr3CuO", "space_group": "Cmcm", "property": "optical response and colour of a metal", "method": {"name": "r²SCAN", "program": "dft", "known_error": "In our tests on 21 metals, its reflectance near 633 nm missed the measured one by 4 percentage points in the median, but by 19 to 28 in copper, TiN and AuAl₂, and in an earlier test by 38 in VN."}, "notes": ["The spectrum is that of independent particles, without local fields or spin–orbit coupling. The free electrons' damping isn't calculated, but taken as 0.1 eV. The transitions between bands are smeared by 0.1 eV, and their lifetimes, which would smooth peaks and dips, are left out.", "A reflectance is a flat surface's at normal incidence, and the colour is that of its mirror reflection in daylight. They and ε are means over polarisations. The film is free-standing and has that mean ε, and the sunlight is AM1.5G. The sphere is far smaller than the wavelength, and a value for a range is a mean over photon energy.", "r²SCAN puts the filled d bands of Cu too high, so any transitions from them begin too low, in a true metal by some tenths of an eV.", "The lowest plasmon is taken as the first energy at which ε₁ rises through zero with an ε₂ under 2, or under 5 if that zero is sharp. The strongest peak of energy loss can lie far higher. Over 8 eV ε₁ often grazes zero, so the plasmon can be many eV wide, and another zero could have counted. Its energy hasn't been tested against measurement.", "The remaining notes are on the crystal's structure and ground state.", "r²SCAN binds monovalent Cu in oxides too weakly against divalent Cu and the metal, by about 0.1 eV for each Cu atom in our test against measurement. So it makes Cu₂O unstable against CuO and Cu, though the real one is stable."], "values": {"unscreened_plasma_energy_of_free_electrons_eV": 3.07, "least_unscreened_plasma_energy_over_polarisations_eV": 2.19, "polarisation_of_plasmon_and_onset": "along a", "lowest_plasmon_eV": 15.11, "interband_onset_eV": null, "reflectance_percent": {"450 nm": 50, "550 nm": 54, "633 nm": 57, "650 nm": 57}, "permittivity_at_633_nm": {"ε1": -1.2, "ε2": 23}, "interband_ε2": {"0.5 eV": 50, "0.75 eV": 28, "1 eV": 24, "1.25 eV": 28, "1.5 eV": 27, "2 eV": 22, "3 eV": 11, "5 eV": 8.1}, "plasmonic_quality_−ε1/ε2_at_633_nm": 0.05, "colour_CIELAB": {"L*": 79, "a*": 0, "b*": 4, "C*": 4}, "sunlight_absorbed_by_an_opaque_piece_percent": 45, "daylight_through_a_10_nm_film_percent": 23, "width_of_hyperbolic_range_eV": 0.0, "absorption_of_a_small_sphere_in_water_um2_per_um3": {"400 to 700 nm": 17, "700 to 1350 nm": 4.8}, "mean_interband_ε2_from_800_to_2500_nm": 29}, "structure": {"cell": {"a": 3.366, "b": 11.081, "c": 8.811}, "sites": [["Zr", "4c", 0, 0.059, 0.25], ["Zr", "8f", 0, 0.3686, 0.054], ["Cu", "4c", 0, 0.751, 0.25], ["O", "4a", 0, 0, 0]], "relaxed_in": "r²SCAN", "starting_structure": "a calculated one from the Alexandria database"}, "ground_state": {"method": "r²SCAN", "program": "dft", "energy_above_hull_meV_per_atom": 8, "magnetic_order": "none"}, "notes_on_the_results": {"notes": ["The free electrons' plasma energy is 3.07 eV (4.2 along a, 2.2 along b and 2.3 along c). The plasmon is given for light polarised along a, where the crystal conducts best. That polarisation's ε₁ first rises through zero at 0.98 eV, but with an ε₂ of 21 that is too damped to count as a plasmon. The lowest zero that is sharp, or has little loss, is the plasmon at 15.11 eV.", "For light polarised along a, the ε₂ of the transitions between bands is already over 1 at 0.3 eV, the lowest energy that is looked at, so no onset is given. A clear window, in which it stays under 1 just above the plasmon, is looked for only where the plasmon lies under 5 eV.", "The absorption of a small sphere of it in water has no strong, clear peak between 0.5 and 5 eV, but rises to 63 μm² per μm³ by 5 eV. The sphere's plasmon needs ε₁ near −3.5 and a small ε₂.", "From 2.41 eV to 3.51 eV, ε₁ is negative for one polarisation and positive for another, and that is the widest of several such stretches. But to count as hyperbolic it has to be larger in size than ε₂ in both, and no such range is 0.05 eV wide. Within that stretch it comes nearest at 3.23 eV, where ε is −1.6 + 9.0i along a, 0.31 + 10i along b and 1.9 + 11i along c."]}, "run_times": {"this_property": ["r²SCAN single point with independent-particle optics (10 atoms, 432 k-points, 80 empty bands): 38 min on 4 vCPUs (AMD EPYC)."]}}